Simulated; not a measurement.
{"formula": "Cs2ThBr6", "space_group": "Fm-3m", "property": "effective masses", "method": {"name": "r²SCAN+rVV10 without spin–orbit coupling or phonons, as the bare bands' conductivity masses, averaged over each edge's carriers at 300 K", "program": "The DFT code and BoltzTraP2 26.3.1"}, "notes": ["The distance to the next band is the least at one k-point, among the states within 0.1 eV of the edge.", "A density-of-states mass gives the effective density of states at 300 K, and can lie under the conductivity mass where a band isn't parabolic.", "Spin–orbit coupling splits a degenerate valence top, and in our tests on nine cubic crystals made the holes' density-of-states mass 1.8 times lighter.", "Values are capped at 50 mₑ. A heavier mass is only rough, and the interpolation's noise can make it far too light.", "In reality an actinide's 5f bands are much changed by spin–orbit coupling and by correlation, which are left out, so the figures for any edge that is made of them are only a rough guide.", "Coordinates of k are in the reciprocal axes of the conventional cell.", "The remaining notes are on the crystal's structure and ground state.", "The gap of a halide in r²SCAN+rVV10 is typically 25 to 35% too narrow, by our tests.", "With spin–orbit coupling a gap in r²SCAN+rVV10 is usually too narrow, so it needn't be nearer the real one than the gap without."], "caution": "Some of these results are doubtful; see the notes after them.", "values": {"electron_mass_mₑ": "over 50", "electron_density_of_states_mass_mₑ": 18, "effective_density_of_conduction_states_at_300_K_per_cm3": 1.9e+21, "conduction_bottom_at": "Γ", "distance_to_the_next_conduction_band_eV": 0.18, "hole_mass_mₑ": 1.8, "hole_density_of_states_mass_mₑ": 7.1, "effective_density_of_valence_states_at_300_K_per_cm3": 4.7e+20, "valence_top_at": "Γ", "distance_to_the_next_valence_band_eV": 0.0}, "structure": {"cell": {"a": 11.111}, "sites": [["Cs", "8c", 0.25, 0.25, 0.25], ["Th", "4a", 0, 0, 0], ["Br", "24e", 0.2548, 0, 0]], "relaxed_in": "r²SCAN+rVV10", "starting_structure": "a calculated one from the Open Quantum Materials Database"}, "ground_state": {"method": "r²SCAN+rVV10", "program": "dft", "energy_above_hull_meV_per_atom": 0, "magnetic_order": "none"}, "notes_on_the_results": {"notes": ["Electrons, whose edge lies at Γ: 88 mₑ in all directions. Their density-of-states mass, with all bands and valleys, is 18.0 mₑ. At the edge's own wavevector, the next band lies 0.23 eV higher. Among the states within 0.1 eV of the edge, that vertical distance falls to about 0.18 eV.", "Three bands meet at the valence top, to within 5 meV.", "With spin–orbit coupling the conduction bottom is at a point near k = (0.25, 0.08, 0.08), so the electrons' masses may differ from these."], "on_the_method": {"known_error": "We have no test on bands as narrow as its electrons', whose masses depend strongly on the functional, and whose real carriers often hop as small polarons."}}, "run_times": {"this_property": ["r²SCAN+rVV10 single point with band energies, 3 runs (9 atoms, 3×3×3 k-mesh): from 7 s (bands at 1 k-point) to 18 s (bands at 16 k-points) on 4 vCPUs (Intel Xeon), summing to 35 s.", "r²SCAN+rVV10 single point with band energies, 4 runs (9 atoms, 3×3×3 k-mesh): from 7 s (bands at 84 k-points) to 17 s (bands at 320 k-points) on 16 vCPUs, summing to 44 s.", "BoltzTraP2, band interpolation and Boltzmann transport (9 atoms, 16 bands, 259 irreducible k-points): 11 s on 4 vCPUs (AMD EPYC).", "Together these used 15 vCPU-minutes."]}}